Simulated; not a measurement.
{"formula": "Sc2MgH2", "space_group": "I4/mmm", "property": "Bader charges", "method": {"name": "r²SCAN, with Bader's analysis of the density", "program": "our DFT code", "known_error": "In our tests on over 100 crystals, our DFT code's and VASP's mean charges of an element differed by 0.01 e in the median, and by about 0.3 e at most, in perchlorates, where our DFT code's match a calculation with all the electrons."}, "notes": ["A Bader charge is not an oxidation state: in a salt it's usually smaller, and in an alloy it also counts how the atoms share the space.", "Our own script averages the atoms' charges, and gives any maximum of the density on a bond between two like atoms of a non-metal or metalloid to those atoms.", "Electrons between the atoms, as in an electride, count as an atom's unless the density has a maximum there."], "values": {"mean_charges_e": {"Sc": 1.33, "Mg": -0.75, "H": -0.96}, "mean_basin_volumes_Å3": {"Sc": 13.9, "Mg": 27.3, "H": 9.0}}, "structure": {"cell": {"a": 3.559, "c": 11.531}, "sites": [["Sc", "4e", 0, 0, 0.3377], ["Mg", "2a", 0, 0, 0], ["H", "4d", 0, 0.5, 0.25]], "relaxed_in": "r²SCAN", "starting_structure": "a calculated one from the Alexandria database"}, "ground_state": {"method": "r²SCAN", "program": "our DFT code", "energy_above_hull_meV_per_atom": 0, "magnetic_order": "none"}, "run_times": {"this_property": ["Our DFT code, r²SCAN single point with Bader charges (5 atoms, 1,200 k-points): 8 s on 4 vCPUs (Intel Xeon)."]}}